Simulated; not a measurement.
{"formula": "PrNiZn", "space_group": "P-62m", "property": "plasma frequency and Fermi velocity", "method": {"name": "r²SCAN", "program": "Our DFT code and BoltzTraP2 26.3.1", "known_error": "In our tests on 28 metals, its plasma frequencies missed the measured ones by 13% in the median and were mostly too high, most of all in the magnets Fe and FeSn, at 1.7 and 2.6 times the measured."}, "notes": ["BoltzTraP2 interpolated the bands from 273 irreducible k-points. The sums over the Fermi surface are at 300 K, without spin–orbit coupling. The plasma frequency is Drude's, unscreened. All electrons are taken to have one mean free path λ, which isn't calculated. Correlations that make electrons heavier are left out.", "The remaining notes are on the crystal's structure and ground state.", "Pr is calculated as trivalent, with its 4f electrons held in the core, so their moment and levels are left out. Its PAW file is pslibrary's, regenerated with an added f projector that was set by agreement with VASP."], "values": {"plasma_frequency_eV": 3.56, "rms_fermi_velocity_1e5_m_per_s": 3.67, "resistivity_times_mean_free_path_1e-16_ohm_m2": 15.6, "lowest_plasma_frequency_eV": 3.01, "highest_plasma_frequency_eV": 4.46, "resistivity_times_mean_free_path_along_best_axis_1e-16_ohm_m2": 9.99, "resistivity_times_mean_free_path_along_worst_axis_1e-16_ohm_m2": 21.7}, "structure": {"cell": {"a": 7.193, "c": 3.866}, "sites": [["Pr", "3f", 0.416, 0, 0], ["Ni", "1a", 0, 0, 0], ["Ni", "2d", "1/3", "2/3", 0.5], ["Zn", "3g", 0.7724, 0, 0.5]], "relaxed_in": "r²SCAN", "starting_structure": "a calculated one from the Materials Project"}, "ground_state": {"method": "r²SCAN", "program": "our DFT code", "energy_above_hull_meV_per_atom": 10, "magnetic_order_without_4f_moments": "none"}, "notes_on_the_results": {"notes": ["The plasma frequency is 3.01 eV in the ab plane and 4.46 along c, with a root mean square of 3.56. On their own k-mesh, these sums have 0.69 states per eV and atom at the Fermi level.", "The resistivity times λ is 21.7 × 10⁻¹⁶ Ω m² in the ab plane and 9.99 along c, with a harmonic mean of 15.6."]}, "run_times": {"this_property": ["Our DFT code, r²SCAN single point with band energies, 2 runs (9 atoms, 360 k-points): 34 s (bands at 56 k-points) and 44 s (bands at 108 k-points) on 4 vCPUs (AMD EPYC).", "Our DFT code, r²SCAN single point with band energies, 3 runs (9 atoms, 360 k-points): from 17 s (bands at 273 k-points) to 21 s (bands at 320 k-points) on 16 vCPUs (AMD EPYC), summing to 59 s.", "BoltzTraP2, band interpolation and Boltzmann transport, 3 runs (9 atoms, 7 bands): from 5 s (56 irreducible k-points) to 6 s (108 irreducible k-points) on 4 vCPUs (AMD EPYC), summing to 16 s.", "Together these used 22 vCPU-minutes."]}}